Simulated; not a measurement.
{"formula": "AgCdInSe3", "space_group": "Cm", "property": "phonon spectrum", "method": {"name": "harmonic phonons by finite displacements in r²SCAN+rVV10", "program": "The DFT code for the forces and phonopy 4.13 for the interpolation, with our own scripts for the force constants and sums", "known_error": "In our tests of r²SCAN on insulators without moments, the highest optical frequency at Γ, without any longitudinal shift, was typically 1.3% from the measured one (91 crystals) and the entropy at 298 K 1.2% (62), with nine in ten within about 6 and 4%, but one soft polar mode was 30% too low."}, "notes": ["The force constants are from frozen waves at 6 distinct wavevectors, on a superlattice that is at least 8 Å across. The softest waves were calculated again with more k-points.", "The band gap in r²SCAN+rVV10 is too small for Born charges, so the LO–TO splitting is left out near Γ, and the top of each band of modes may be too low. So may the highest frequency, and any gap between the bands may be too wide or not be real.", "The sums over the modes are given whether or not the crystal survives to each temperature, and leave out anharmonicity and thermal expansion.", "An instability between the calculated wavevectors could be missed, as could a weak one to a uniform strain.", "The Debye temperature is that of a Debye spectrum with the same mean frequency, and can lie far from the usual one, which rests on the sound waves.", "A negative frequency is an imaginary one.", "Wavevectors q are in the reciprocal axes of the conventional cell.", "The remaining notes are on the crystal's structure and ground state.", "r²SCAN+rVV10 puts Cu's and Ag's filled d levels too high, so such a compound's gap is typically 0.6 to 1.1 eV too narrow, and can close."], "caution": "Some of these results are doubtful; see the notes after them.", "structure": {"cell": {"a": 14.222, "b": 4.262, "c": 6.125, "beta": 115.62}, "sites": [["Ag", "2a", 0, 0, 0], ["Cd", "2a", 0.3344, 0, 0.3319], ["In", "2a", 0.6626, 0, 0.6458], ["Se", "2a", 0.1652, 0, 0.9042], ["Se", "2a", 0.4988, 0, 0.2459], ["Se", "2a", 0.831, 0, 0.5826]], "relaxed_in": "r²SCAN+rVV10", "starting_structure": "a calculated one, made by putting other elements into a structure from the Materials Project or the Crystallography Open Database and relaxing it with the learned potential PET-OMat"}, "values": {"has_imaginary_modes": false, "highest_frequency_cm-1": 236, "optical_frequencies_at_gamma_cm-1": [22, 46, 50, 57, 112, 116, 151, 154, 162, 175, 179, 183, 183, 212, 225], "frequencies_at_zone_boundary_cm-1": {"q = (1, 0, 0)": [16, 25, 30, 40, 41, 45, 81, 83, 123, 151, 155, 170, 174, 180, 184, 191, 214, 236], "q = (0, 0, 1/2)": [19, 28, 32, 39, 40, 43, 86, 94, 114, 156, 157, 160, 175, 181, 183, 194, 215, 229], "q = (1, 0, 1/2)": [20, 26, 31, 38, 40, 44, 88, 93, 111, 153, 157, 164, 176, 181, 181, 197, 216, 229], "q = (1/2, 1/2, 0)": [23, 30, 40, 46, 51, 56, 108, 109, 126, 157, 167, 172, 179, 185, 187, 196, 206, 225], "q = (1/2, 1/2, 1/2)": [25, 27, 37, 48, 54, 56, 113, 115, 121, 153, 165, 171, 181, 185, 187, 193, 205, 225]}, "dispersion_cm-1": {"(ζ, 0, 0)": {"ζ = 0": [0, 0, 0, 22, 46, 50, 57, 112, 116, 151, 154, 162, 175, 179, 183, 183, 212, 225], "ζ = 1/4*": [9, 17, 22, 24, 45, 47, 55, 109, 118, 150, 154, 164, 175, 180, 183, 185, 212, 226], "ζ = 1/2*": [14, 22, 29, 40, 43, 44, 55, 102, 121, 150, 155, 167, 174, 181, 184, 187, 212, 230], "ζ = 3/4*": [16, 24, 31, 41, 41, 45, 68, 93, 122, 150, 155, 169, 174, 180, 184, 190, 213, 234], "ζ = 1": [16, 25, 30, 40, 41, 45, 81, 83, 123, 151, 155, 170, 174, 180, 184, 191, 214, 236]}, "(0, ζ, 0)": {"ζ = 0": [0, 0, 0, 22, 46, 50, 57, 112, 116, 151, 154, 162, 175, 179, 183, 183, 212, 225], "ζ = 1/4*": [-9, 19, 34, 42, 52, 61, 75, 117, 119, 153, 162, 166, 176, 177, 187, 192, 208, 224], "ζ = 1/2*": [29, 29, 38, 46, 50, 56, 104, 117, 121, 158, 168, 173, 176, 186, 188, 195, 206, 225], "ζ = 3/4*": [22, 28, 34, 41, 47, 68, 95, 101, 118, 153, 163, 169, 173, 183, 187, 194, 210, 231], "ζ = 1": [16, 25, 30, 40, 41, 45, 81, 83, 123, 151, 155, 170, 174, 180, 184, 191, 214, 236]}, "(0, 0, ζ)": {"ζ = 0": [0, 0, 0, 22, 46, 50, 57, 112, 116, 151, 154, 162, 175, 179, 183, 183, 212, 225], "ζ = 1/8*": [9, 11, 23, 26, 45, 48, 55, 112, 115, 151, 155, 163, 175, 178, 183, 187, 212, 225], "ζ = 1/4*": [16, 22, 25, 44, 44, 47, 52, 110, 114, 152, 156, 163, 175, 179, 183, 192, 213, 226], "ζ = 3/8*": [18, 27, 30, 39, 42, 45, 72, 103, 114, 154, 157, 161, 175, 182, 182, 194, 215, 228], "ζ = 1/2": [19, 28, 32, 39, 40, 43, 86, 94, 114, 156, 157, 160, 175, 181, 183, 194, 215, 229]}}, "density_of_states": {"bin_width_cm-1": 20, "percent_of_modes": [2, 17, 12, 4, 3, 11, 1, 8, 15, 16, 6, 6]}, "mean_frequency_cm-1": 122, "mean_frequency_by_element_cm-1": {"Ag": 74, "Cd": 97, "In": 121, "Se": 147}, "debye_temperature_of_the_mean_frequency_K": 234, "widest_gap_cm-1": 24, "branch_groups": [{"branches": 9, "range_cm-1": [0, 126], "kinetic_energy_percent": {"Ag": 28, "Se": 28, "Cd": 23, "In": 20}}, {"branches": 7, "range_cm-1": [150, 197], "kinetic_energy_percent": {"Se": 74, "Cd": 13}}, {"branches": 1, "range_cm-1": [205, 216], "kinetic_energy_percent": {"Se": 67, "In": 31}}, {"branches": 1, "range_cm-1": [224, 236], "kinetic_energy_percent": {"Se": 60, "In": 39}}], "zero_point_energy_meV_per_atom": 22.7, "vibrational_free_energy_meV_per_atom": {"50 K": 21, "100 K": 13, "200 K": -17, "298 K": -58, "600 K": -227, "1000 K": -511}, "vibrational_entropy_J_per_K_mol_atoms": {"50 K": 10.0, "100 K": 20.5, "200 K": 35.2, "298 K": 44.6, "600 K": 61.7, "1000 K": 74.3}, "isochoric_heat_capacity_J_per_K_mol_atoms": {"50 K": 11.4, "100 K": 18.7, "200 K": 23.0, "298 K": 24.0, "600 K": 24.7, "1000 K": 24.9}, "isochoric_specific_heat_at_298_K_J_per_g_K": 0.252, "mean_on_site_force_constant_N_per_m": {"Ag": 51, "Cd": 88, "In": 135, "Se": 118}, "rms_displacement_along_one_axis_at_298_K_Å": null, "rms_displacement_along_one_axis_at_0_K_Å": null, "rms_displacement_by_axis_at_298_K_Å": null}, "ground_state": {"method": "r²SCAN+rVV10", "program": "dft", "energy_above_hull_meV_per_atom": 14, "magnetic_order": "none"}, "notes_on_the_results": {"notes": ["With so small a gap the electrons are smeared by 0.15 eV, as a metal's are, which can put some of them across it.", "No mode is imaginary at the wavevectors that were calculated. Between them the interpolation dips to 15i cm⁻¹ in a few modes, which is probably its own error. Calculated directly at q = (1/5, 1/5, −1/5), where it gave 14i, the lowest mode is 19 cm⁻¹.", "The zone's boundary is listed only where a wave doubles the cell. The softest mode there has 49% of its kinetic energy on Ag, 35% on Se and 11% on Cd, and moves the atoms mostly along b. Ag moves furthest.", "The displacements are unsettled and may be far off, and the sums at 50 to 200 K are less sure than the rest, since they rest on the longest waves, which the interpolation makes too soft.", "The dispersion's lines are in the reciprocal axes of the conventional cell, and run from Γ up to the wave that doubles the primitive cell. A point with * is interpolated, which is least sure for the lowest branches, and can make a real mode imaginary. On a superlattice under 10 Å across, a low mode with * can be off by half or more, as one was in our test of HfVGe. Here the interpolation may well make the lowest modes too soft. Without the LO–TO splitting, its longitudinal modes may be too low at ζ = 0, and any interpolated point is less sure."]}, "run_times": {"this_property": ["r²SCAN+rVV10 single point, 171 runs: from 16 s (6 atoms, 512 k-points) to 3.8 min (30 atoms, 140 k-points) on 16 vCPUs (AMD EPYC), summing to 3.3 h.", "phonopy, phonon spectrum and thermal properties from given force constants (6 atoms): 2 s on 4 vCPUs (AMD EPYC).", "phonopy, phonon density of states from given force constants (6 atoms): 2 s on 4 vCPUs (AMD EPYC).", "phonopy, phonon dispersion from given force constants (6 atoms): 1 s on 4 vCPUs (AMD EPYC).", "Together these used 53 vCPU-hours."]}}